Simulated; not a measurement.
{"material": "amorphous SiO₂/largely crystalline HfO₂ with an oxide layer of 75% Ac and 25% Sr", "family": "dipole layers between amorphous silica and largely crystalline hafnia", "design": {"dopant": "Ac", "codopant": "Sr", "share": 25}, "added_cations_1e14_per_cm2": {"Ac": 5.44, "Sr": 1.81}, "method": "Learned potentials made this structure. NEP89 quenched the two films, and PET-MAD relaxed them, and then, with every mass set to 25 u, melted the middle of the stack at 5000 K, held it at 3200 K for 4.5 ps, cooled it to 1400 K in 9 ps and then to 100 K, and relaxed it. r²SCAN at 500 eV (PAW, Γ point, dipole correction) then relaxed it for up to 12 steps, towards 0.12 eV/Å. Atoms tagged 0 stayed where the potentials put them, and those tagged 2 moved as one body. The undoped stacks' and crystalline oxides' values were calculated beforehand in the DFT code, with the same PAW files. A threshold shift is the vacuum step of a blank, which is the same stack with a layer of HfO₂, less this stack's.", "check_against_measurements": "This method missed its check: for six elements, differences between mean shifts were 0.32 V off, where 0.25 was allowed and predicting no change gives 0.44. That supports a large change's direction, and not its size. The other quantities are unchecked. No measured shift was compared for Ac. Measured with Sr alone, in other stacks: the most negative of five caps of unknown dose (Kirsch et al., Applied Physics Letters, 2008), whose shifts were 0.25 to 0.6 V in size (Sivasubramani et al., VLSI Symposium 2007).", "limits": "There is no silicon channel, gate metal or fixed charge, and the layer was put at the interface by hand. The potentials have no explicit long-range electrostatics. PET-MAD's energies favour large dipoles more than r²SCAN's do, so it probably exaggerates differences between layers. The slab's free faces can set its gap. The melt's height is fixed by an assumed volume for each oxide, which the added thickness mostly repeats.", "note": "This is one small glass. Its step scatters from glass to glass by 0.6 to 1.2 V, depending on the layer, so only the mean of many is a prediction. A state's shares are as the DFT code divides it among the atoms, and another division would give other shares.", "zero_of_the_shifts": "The blank only adds HfO₂ to HfO₂, which should shift nothing, yet its vacuum step lies 0.26 ± 0.05 V from that of the stack with no layer, for an unknown cause. So the zero of these shifts is unsure by about that much, and those from the blank were mostly more negative than the measured ones.", "threshold_shift_of_all_cells_V": {"mean": -0.721, "standard_error": 0.079, "cells": 128, "mean_from_the_stack_with_no_layer": -0.456}, "r2SCAN": {"vacuum_step_hafnia_less_silica_eV": 0.612, "slab_gap_eV": 3.333, "highest_filled_state_shares": {"O": 0.95, "Si": 0.0, "Hf": 0.05, "Ac": 0.0, "Sr": 0.0}, "lowest_empty_state_shares": {"O": 0.68, "Si": 0.15, "Hf": 0.02, "Ac": 0.15, "Sr": 0.0}, "threshold_shift_V": -1.783, "largest_force_left_eV_per_angstrom": 0.118, "dopants": {"Ac": {"effective_coordination_number": 5.65, "oxygen_bond_angstrom": 2.531, "share_of_its_oxygens_on_Si": 0.41, "share_of_its_oxygens_on_Hf": 0.76}, "Sr": {"effective_coordination_number": 5.91, "oxygen_bond_angstrom": 2.563, "share_of_its_oxygens_on_Si": 0.23, "share_of_its_oxygens_on_Hf": 0.85}}, "Si_O_Si_bridges": 42, "oxygens_on_one_Si": 12, "O_O_bonds": 0}, "structure_from_the_learned_potentials": {"cell_angstrom": [10.5, 10.5, 29.0], "elements": "O O O O O Si Si O O O O O O O Si O O Si O O O Si Si Si Si O O Si O O O Si O Si O O O O O O O Si O O O Si O Si O O Si Si O O Si O Si O O Si Si O O O Si O Si O O Si O Si Hf Hf Hf Hf Hf O O O O Hf O O Hf O Hf Hf Hf O O O O Hf O Hf O O O O O O O O O O O O O O O Hf Hf O Hf O Hf O O O Hf O Hf O O O O Hf O Hf O Hf Hf Hf O O O O O O O O O Hf Ac O Sr O O O Sr O Ac Ac Ac Ac O O O O O O Ac", "tags": "1110111100111110000111101000101100000110110110000100000100101100011000012121212121222121221112221112222122112112122122121111221111112122122122111111111111111111111", "positions_angstrom": [[8.104, 0.53, 10.29], [2.32, 7.344, 10.093], [1.916, 4.742, 9.962], [6.349, 4.383, 5.572], [6.896, 8.907, 9.18], [2.837, 5.928, 10.698], [7.877, 5.119, 15.046], [4.284, 5.492, 10.136], [3.03, 7.819, 5.924], [0.044, 4.913, 8.302], [0.053, 0.439, 9.568], [6.62, 4.677, 13.979], [10.129, 1.646, 11.787], [6.377, 5.365, 11.544], [3.702, 9.408, 11.763], [4.617, 9.996, 6.092], [5.6, 1.878, 5.578], [1.66, 4.864, 8.359], [2.139, 3.711, 7.326], [2.434, 5.89, 12.242], [7.784, 8.91, 11.869], [6.692, 4.023, 12.472], [2.474, 8.714, 9.241], [7.954, 4.515, 5.836], [5.87, 5.203, 9.987], [3.749, 8.804, 8.273], [10.024, 2.492, 7.258], [2.183, 3.877, 5.705], [6.248, 3.617, 9.658], [4.959, 3.397, 7.651], [4.808, 8.311, 11.563], [2.243, 2.343, 14.011], [3.728, 3.622, 5.276], [8.817, 10.15, 5.972], [9.662, 0.844, 5.24], [1.021, 2.878, 5.11], [1.15, 9.013, 8.271], [8.145, 3.545, 12.131], [6.497, 6.31, 9.007], [2.187, 6.271, 7.763], [8.144, 6.712, 14.685], [4.355, 1.923, 11.772], [5.723, 0.973, 8.051], [9.396, 8.696, 9.879], [2.676, 9.774, 10.495], [6.803, 7.678, 8.123], [1.872, 5.429, 5.297], [10.202, 9.527, 8.755], [5.679, 7.827, 6.954], [4.408, 0.345, 12.222], [5.149, 3.364, 6.024], [10.038, 2.383, 5.63], [9.385, 9.998, 7.473], [8.171, 4.303, 7.452], [5.798, 0.552, 6.469], [4.373, 1.982, 10.125], [9.48, 3.697, 8.2], [8.848, 3.365, 5.09], [1.403, 0.938, 14.059], [4.233, 8.568, 6.759], [7.916, 9.372, 10.367], [9.336, 2.947, 9.654], [7.244, 10.468, 6.089], [8.555, 5.945, 5.32], [9.135, 7.288, 6.039], [9.792, 6.0, 16.667], [5.367, 2.414, 8.877], [8.223, 7.359, 7.398], [0.26, 7.228, 6.216], [1.817, 6.752, 6.252], [8.934, 8.699, 5.237], [9.483, 1.429, 10.317], [1.015, 1.297, 23.474], [4.859, 4.845, 19.63], [3.609, 3.048, 22.389], [2.517, 9.856, 18.787], [8.858, 6.547, 22.366], [3.558, 3.302, 20.327], [2.493, 4.796, 22.093], [5.78, 9.249, 18.924], [7.738, 4.798, 22.081], [9.905, 7.732, 15.547], [4.98, 3.052, 23.862], [7.422, 10.042, 23.899], [6.274, 1.296, 23.485], [8.681, 9.879, 20.166], [3.61, 6.549, 22.386], [0.458, 4.74, 15.708], [8.856, 10.047, 22.365], [2.167, 3.045, 23.91], [9.005, 3.097, 20.27], [3.425, 8.502, 17.396], [3.009, 2.452, 12.538], [6.275, 4.797, 23.482], [10.224, 3.047, 23.841], [1.019, 4.795, 23.476], [3.213, 2.362, 15.333], [2.696, 8.929, 12.994], [0.671, 10.27, 19.56], [5.02, 1.304, 21.904], [5.02, 8.298, 21.902], [7.423, 6.547, 23.897], [2.165, 6.548, 23.903], [3.742, 0.957, 17.875], [7.739, 8.297, 22.078], [10.267, 1.301, 21.884], [6.174, 3.623, 18.912], [3.142, 4.165, 18.003], [10.267, 8.301, 21.886], [6.216, 6.267, 20.132], [0.886, 5.373, 18.683], [6.276, 8.295, 23.481], [10.094, 8.534, 19.31], [7.423, 3.048, 23.899], [1.019, 8.298, 23.473], [3.093, 6.006, 20.019], [3.608, 10.05, 22.385], [4.979, 10.05, 23.857], [5.599, 8.972, 15.563], [2.164, 10.048, 23.906], [2.358, 6.912, 14.08], [8.89, 7.008, 20.115], [1.718, 4.313, 20.072], [3.589, 10.128, 20.312], [10.226, 6.548, 23.84], [4.979, 6.549, 23.862], [7.321, 7.439, 18.046], [6.977, 8.041, 20.001], [4.266, 6.667, 14.449], [5.559, 8.059, 17.343], [4.664, 6.234, 17.803], [2.558, 6.488, 18.028], [8.856, 3.048, 22.366], [9.862, 1.383, 19.722], [2.491, 1.3, 22.091], [10.267, 4.796, 21.888], [1.51, 7.982, 18.947], [2.494, 8.301, 22.092], [5.017, 4.802, 21.903], [8.872, 1.385, 18.054], [10.223, 10.053, 23.839], [7.738, 1.297, 22.088], [9.795, 8.789, 17.291], [2.326, 2.367, 17.548], [10.302, 4.224, 12.244], [0.357, 6.233, 14.085], [4.71, 4.607, 15.915], [1.137, 2.484, 19.248], [9.172, 4.187, 14.673], [1.274, 3.629, 13.992], [5.546, 1.212, 19.538], [1.525, 0.384, 17.027], [9.882, 0.758, 16.143], [0.256, 9.856, 12.608], [8.251, 4.946, 18.673], [6.23, 7.751, 13.425], [9.412, 9.4, 14.45], [0.631, 2.956, 16.554], [7.162, 4.84, 16.437], [5.552, 2.848, 12.373], [2.198, 5.855, 15.984], [1.364, 8.402, 15.119], [3.301, 10.081, 15.474]]}, "structure_after_r2SCAN": {"cell_angstrom": [10.5, 10.5, 29.0], "elements": "O O O O O Si Si O O O O O O O Si O O Si O O O Si Si Si Si O O Si O O O Si O Si O O O O O O O Si O O O Si O Si O O Si Si O O Si O Si O O Si Si O O O Si O Si O O Si O Si Hf Hf Hf Hf Hf O O O O Hf O O Hf O Hf Hf Hf O O O O Hf O Hf O O O O O O O O O O O O O O O Hf Hf O Hf O Hf O O O Hf O Hf O O O O Hf O Hf O Hf Hf Hf O O O O O O O O O Hf Ac O Sr O O O Sr O Ac Ac Ac Ac O O O O O O Ac", "tags": "1110111100111110000111101000101100000110110110000100000100101100011000012121212121222121221112221112222122112112122122121111221111112122122122111111111111111111111", "positions_angstrom": [[8.099, 0.55, 10.198], [2.3, 7.319, 10.06], [1.948, 4.726, 9.94], [6.349, 4.383, 5.572], [6.896, 8.936, 9.125], [2.895, 5.916, 10.648], [7.982, 4.979, 14.94], [4.301, 5.481, 9.99], [3.03, 7.819, 5.924], [0.044, 4.913, 8.302], [0.054, 0.436, 9.545], [6.699, 4.57, 13.892], [10.142, 1.59, 11.777], [6.356, 5.321, 11.503], [3.789, 9.341, 11.69], [4.617, 9.996, 6.092], [5.6, 1.878, 5.578], [1.66, 4.864, 8.359], [2.139, 3.711, 7.326], [2.561, 5.851, 12.191], [7.782, 8.953, 11.811], [6.752, 3.954, 12.381], [2.471, 8.708, 9.239], [7.954, 4.515, 5.836], [5.89, 5.187, 9.946], [3.749, 8.804, 8.273], [10.024, 2.492, 7.258], [2.183, 3.877, 5.705], [6.29, 3.607, 9.607], [4.959, 3.397, 7.651], [4.86, 8.237, 11.388], [2.327, 2.27, 13.91], [3.728, 3.622, 5.276], [8.817, 10.15, 5.972], [9.662, 0.844, 5.24], [1.021, 2.878, 5.11], [1.15, 9.013, 8.271], [8.199, 3.532, 11.974], [6.54, 6.306, 8.989], [2.187, 6.271, 7.763], [8.224, 6.567, 14.571], [4.418, 1.857, 11.718], [5.723, 0.973, 8.051], [9.379, 8.678, 9.839], [2.696, 9.758, 10.477], [6.803, 7.678, 8.123], [1.872, 5.429, 5.297], [10.202, 9.527, 8.755], [5.679, 7.827, 6.954], [4.51, 0.278, 12.142], [5.149, 3.364, 6.024], [10.038, 2.383, 5.63], [9.385, 9.998, 7.473], [8.171, 4.303, 7.452], [5.798, 0.552, 6.469], [4.386, 1.973, 10.078], [9.48, 3.697, 8.2], [8.848, 3.365, 5.09], [1.502, 0.864, 13.959], [4.233, 8.568, 6.759], [7.912, 9.403, 10.319], [9.356, 2.933, 9.627], [7.244, 10.468, 6.089], [8.555, 5.945, 5.32], [9.135, 7.288, 6.039], [9.853, 5.873, 16.547], [5.386, 2.413, 8.87], [8.223, 7.359, 7.398], [0.26, 7.228, 6.216], [1.817, 6.752, 6.252], [8.934, 8.699, 5.237], [9.489, 1.427, 10.322], [1.18, 1.132, 23.275], [5.004, 4.689, 19.44], [3.775, 2.883, 22.19], [2.642, 9.718, 18.612], [9.023, 6.382, 22.167], [3.705, 3.145, 20.132], [2.659, 4.631, 21.894], [5.93, 9.104, 18.756], [7.904, 4.633, 21.882], [9.976, 7.62, 15.432], [5.146, 2.887, 23.663], [7.588, 9.877, 23.7], [6.44, 1.131, 23.286], [8.829, 9.723, 19.988], [3.776, 6.384, 22.187], [0.561, 4.63, 15.636], [9.021, 9.882, 22.166], [2.332, 2.88, 23.711], [9.175, 2.933, 20.099], [3.57, 8.372, 17.236], [3.061, 2.385, 12.424], [6.44, 4.632, 23.283], [10.39, 2.882, 23.642], [1.185, 4.63, 23.277], [3.348, 2.259, 15.189], [2.816, 8.855, 12.924], [0.824, 10.108, 19.43], [5.185, 1.139, 21.705], [5.186, 8.133, 21.703], [7.589, 6.382, 23.698], [2.331, 6.383, 23.704], [3.888, 0.809, 17.671], [7.905, 8.132, 21.879], [10.432, 1.136, 21.685], [6.274, 3.446, 18.723], [3.264, 4.039, 17.84], [10.433, 8.136, 21.687], [6.392, 6.093, 19.933], [1.036, 5.228, 18.495], [6.442, 8.13, 23.282], [10.247, 8.385, 19.154], [7.588, 2.884, 23.7], [1.184, 8.133, 23.274], [3.244, 5.862, 19.854], [3.774, 9.886, 22.186], [5.144, 9.886, 23.658], [5.77, 8.933, 15.442], [2.33, 9.883, 23.707], [2.453, 6.847, 14.037], [9.049, 6.853, 19.938], [1.862, 4.168, 19.886], [3.745, 9.977, 20.116], [10.391, 6.384, 23.641], [5.144, 6.384, 23.663], [7.46, 7.304, 17.855], [7.13, 7.882, 19.81], [4.366, 6.633, 14.413], [5.694, 7.938, 17.175], [4.805, 6.1, 17.643], [2.715, 6.369, 17.881], [9.022, 2.883, 22.167], [10.021, 1.225, 19.542], [2.657, 1.135, 21.892], [10.433, 4.631, 21.689], [1.652, 7.842, 18.782], [2.66, 8.136, 21.894], [5.183, 4.637, 21.704], [8.979, 1.253, 17.913], [10.388, 9.888, 23.64], [7.904, 1.132, 21.888], [9.92, 8.692, 17.152], [2.458, 2.222, 17.39], [10.396, 4.225, 12.215], [0.453, 6.128, 13.989], [4.839, 4.471, 15.782], [1.291, 2.337, 19.092], [9.283, 4.066, 14.548], [1.406, 3.583, 13.915], [5.693, 1.061, 19.335], [1.635, 0.278, 16.909], [9.962, 0.622, 15.991], [0.35, 9.759, 12.559], [8.388, 4.795, 18.542], [6.345, 7.661, 13.345], [9.412, 9.231, 14.319], [0.762, 2.829, 16.418], [7.274, 4.643, 16.319], [5.63, 2.762, 12.298], [2.29, 5.756, 15.869], [1.411, 8.345, 14.973], [3.457, 10.023, 15.348]]}, "run_times": ["melt and quench of 2 cells with the learned potential PET-MAD, 64 runs (163 atoms): 2,123 to 6,211 s each on 4 vCPUs (AMD EPYC, Intel Xeon).", "r²SCAN relaxation, 128 runs (163 atoms): 343 to 2,501 s each on 16 vCPUs (AMD EPYC, Intel Xeon).", "HSE06 single point, 4 runs (163 atoms): 776 to 2,224 s each on 16 vCPUs (AMD EPYC, Intel Xeon)."]}